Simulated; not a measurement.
{"formula": "CdAlSbSe", "space_group": "R3m", "property": "Raman spectrum", "method": {"name": "harmonic modes at Γ, from force constants by displacements in r²SCAN+rVV10, and Born charges and Raman tensors by perturbation theory in r²SCAN, with Placzek's formula for a powder's areas at 532 nm and 300 K, off resonance", "program": "The DFT code, with our own scripts for the modes, their symmetries and their areas", "known_error": "In our tests on 40 insulators, half of 110 measured Raman lines were met within 1.4%, and nine in ten within 7%; the line of largest area was the one that is measured strongest in 8 of 10 crystals (whose spectra we took from memory), and no efficiency was set against a measured one."}, "notes": ["Strongest means of largest area. Widths aren't calculated, and a narrow line may stand taller.", "Stability away from Γ wasn't calculated.", "The values leave out spin–orbit coupling.", "The remaining notes are on the crystal's structure and ground state.", "Without spin–orbit coupling, a narrow gap in r²SCAN+rVV10 of a compound of Sb, Te, Hg or Tl can be too wide as well as too narrow.", "With spin–orbit coupling a gap in r²SCAN+rVV10 is usually too narrow, so it needn't be nearer the real one than the gap without."], "caution": "Some of these results are doubtful; see the notes after them.", "structure": {"cell": {"a": 4.331, "c": 21.154}, "sites": [["Cd", "3a", 0, 0, 0], ["Al", "3a", 0, 0, 0.4951], ["Sb", "3a", 0, 0, 0.8693], ["Se", "3a", 0, 0, 0.3805]], "relaxed_in": "r²SCAN+rVV10", "starting_structure": "a calculated one, made by putting other elements into a structure from the Materials Project or the Crystallography Open Database and relaxing it with the learned potential PET-OMat"}, "values": {"lines_allowed_by_symmetry": 6, "strongest_line_cm-1": 324, "strongest_line_percent_of_area": 31, "strongest_line_efficiency_1e-9_per_cm_per_sr": 660, "total_efficiency_1e-9_per_cm_per_sr": 2100, "lines": [{"frequency_cm-1": 43, "symmetry": "E", "area_percent_of_strongest": null, "kinetic_energy_and_motion": "Sb 46%, Cd 33%"}, {"frequency_cm-1": 149, "symmetry": "A1", "area_percent_of_strongest": 70, "kinetic_energy_and_motion": "Cd 49%, Se 46%"}, {"frequency_cm-1": 156, "symmetry": "E", "area_percent_of_strongest": 48, "kinetic_energy_and_motion": "Se 65%, Cd 34%"}, {"frequency_cm-1": 174, "symmetry": "A1", "area_percent_of_strongest": 67, "kinetic_energy_and_motion": "Sb 63%, Se 18%, Cd 18%"}, {"frequency_cm-1": 324, "symmetry": "E", "area_percent_of_strongest": 100, "kinetic_energy_and_motion": "Al 83%, Sb 17%"}, {"frequency_cm-1": 344, "symmetry": "A1", "area_percent_of_strongest": 36, "kinetic_energy_and_motion": "Al 86%; stretches Al–Se"}], "optical_modes_by_where_symmetry_allows_them": {"Raman and infrared": "3A1 + 3E"}, "mean_electronic_permittivity": 8.15}, "ground_state": {"method": "r²SCAN+rVV10", "program": "dft", "energy_above_hull_meV_per_atom": 0, "magnetic_order": "none"}, "notes_on_the_results": {"notes": ["Its lines under 50 cm⁻¹ aren't counted among the strongest, in the shares or in the efficiencies. They lie close to the laser's own line, and their areas go nearly as the inverse square of an unsure frequency. As calculated, and in percent of the strongest line above 50 cm⁻¹, the area is 93 at 43 cm⁻¹.", "With a least direct gap of only 0.89 eV in r²SCAN+rVV10, the Raman strengths are rough, and in our test a gap of 1.2 eV gave ZnO the wrong strongest line. They grow fast as a gap narrows, so any error in the gap shows in them, and a laser of 2.33 eV that is near the real gap, or above it, gives other strengths, by resonance.", "Polar modes are given at their transverse frequencies, with only the Raman area that is scattered near those. Their longitudinal and oblique waves scatter at other frequencies, up to 366 cm⁻¹, and are left out of the lines, the total and the shares."]}, "run_times": {"this_property": ["r²SCAN+rVV10 finite-difference Γ-point phonons with their ground state (4 atoms, 196 k-points): 50 s on 16 vCPUs (AMD EPYC).", "r²SCAN DFPT permittivity and Born charges with their ground state (4 atoms, 196 k-points, 3,872-point k-mesh for the field's response in a reduced basis): 4.2 min on 16 vCPUs (AMD EPYC).", "r²SCAN DFPT Raman tensors and χ⁽²⁾ with their ground state, 2 runs (4 atoms): 3.1 min (6×6×6 k-mesh, 8×8×8 k-mesh for the field's response in a reduced basis) and 7.4 min (7×7×7 k-mesh, 10×10×10 k-mesh for the field's response in a reduced basis) on 16 vCPUs (AMD EPYC).", "Together these used 4.2 vCPU-hours."]}}